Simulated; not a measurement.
{"material": "amorphous In₆₄W₂₀Ga₉Sn₇ oxide", "family": "amorphous oxide semiconductors", "design": {"base": "In", "second": "W", "second_percent": 20, "third": "Sn", "third_percent": 7, "fourth": "Ga", "fourth_percent": 9}, "nominal_atomic_percent": {"Ga": 3.17, "In": 22.57, "O": 64.73, "Sn": 2.47, "W": 7.05}, "method": "One cell of this glass, which learned potentials quenched from the melt and DFT then relaxed. One cell's values scatter about the glass's. Springs kept the hot anions from pairing. So fast a quench leaves more disorder than a real glass has, and the composition may really crystallise or unmix. VASP then calculated the cells in r²SCAN+rVV10 at one k-point, without spin. A cell counts as relaxed if no force is over 0.15 eV/Å. A learned potential proposes how the ions follow a strain or a field, and directions in which it slides are pinned. That can leave one cell's modulus a fifth too high. The moduli are Voigt's averages, an upper bound. Neighbours are counted within 1.32 times the cation's usual distance to its three nearest anions, and their means are over the cations. The mean bond length averages each kind of bond's median. The formation energy is from the elements' crystals and molecules, whose runs had their own cutoff and k-meshes, with no correction. The electrons' responses are plain r²SCAN's. ε∞ is from our DFT code, by perturbation theory on a 3×3×3 mesh, with the cells as VASP had relaxed them. The ions' part of κ is VASP's, with Born charges from a finite field at one k-point. The spectrum is VASP's, of independent electrons on a 3×3×3 mesh, with the empty bands raised by HSE06's shift. Tauc's line is fitted where α is 30,000 to 200,000 per cm, and no gap is given where it ends well below the cells' lowest transitions. The index is at 633 nm, from our DFT code's ε∞, with that spectrum's dispersion.", "check_against_measurements": {"summary": "Against measurements on dense films and bulk glasses of oxides and oxynitrides, this method's mean error, and its root-mean-square error in a change, were: density 1% low and 5% (45 cases); Young's modulus 18% low and 21% (29 cases); index 1% high and 3% (34 cases); dielectric constant κ 3% low and 37% (76 cases); Tauc gap 13% low and 23% (31 cases, and 1 with no value). Over amorphous materials of all sorts, they were 1% high and 2% for 50 bond lengths, and 1% high and 13% for 53 coordination numbers. No formation energy or thermal conductivity was compared. Those cases had ε∞ from VASP's finite field at one k-point, so the index and κ with our DFT code's ε∞ haven't been compared with measurements.", "properties": {"density": {"bar": "met", "least_change_taken_as_resolved": "12%"}, "Young's modulus": {"bar": "missed, with an error in a change of 21% (23% among films), against a bar of 11% and 64% for predicting no change", "least_change_taken_as_resolved": "26%"}, "refractive index": {"bar": "missed, with an error in a change of 4.1% among films, against a bar of 3.5% and 19% for predicting no change", "least_change_taken_as_resolved": "7%"}, "dielectric constant κ": {"bar": "missed, with an error in a change of 37% (45% among films), against a bar of 15% and 90% for predicting no change", "least_change_taken_as_resolved": "57%"}, "mean bond length": {"bar": "missed, with an error in a change of 2.7% among films, against a bar of 2% and 22% for predicting no change", "least_change_taken_as_resolved": "4%"}, "mean coordination number": {"bar": "missed, with an error in a change of 13% (15% among films), against a bar of 10% and 69% for predicting no change", "least_change_taken_as_resolved": "17%"}}}, "atoms_in_the_cell": {"Ga": 4, "In": 22, "O": 64, "Sn": 2, "W": 7}, "density_g_per_cm3": 6.796, "youngs_modulus_gpa": 97.089, "mean_coordination": 5.486, "mean_bond_length_angstrom": 2.075, "formation_energy_ev_per_atom": -1.949, "static_dielectric_constant": 15.236, "refractive_index": 2.085, "tauc_gap_ev": 3.432, "bulk_modulus_gpa": 92.693, "shear_modulus_gpa": 36.625, "electronic_dielectric_constant": 4.155, "hse06_gap_between_levels_at_gamma_ev": 3.377, "failures": [], "structure_from_the_learned_potential": {"cubic_cell_side_angstrom": 10.975, "positions_angstrom": {"Ga": [[10.816, 7.092, 0.615], [10.047, 4.478, 10.193], [7.514, 2.835, 9.249], [3.311, 2.086, 3.793]], "In": [[1.279, 1.159, 6.324], [6.145, 10.896, 9.887], [6.685, 5.399, 6.472], [3.095, 10.863, 0.91], [3.696, 7.014, 5.824], [4.789, 4.906, 3.222], [2.113, 4.292, 0.974], [5.874, 0.128, 4.314], [10.911, 9.408, 2.421], [1.745, 2.504, 9.271], [10.74, 3.336, 3.742], [1.704, 6.283, 3.423], [3.294, 10.015, 8.017], [2.947, 7.711, 0.5], [2.28, 4.188, 6.285], [8.091, 5.059, 1.661], [0.421, 9.238, 6.074], [7.55, 2.76, 4.394], [8.72, 0.765, 7.139], [1.065, 6.822, 8.623], [4.736, 4.139, 9.162], [5.263, 1.939, 6.99]], "O": [[1.198, 8.981, 8.213], [7.871, 9.385, 9.996], [9.184, 8.643, 3.671], [9.502, 5.912, 0.358], [0.689, 10.176, 4.132], [7.101, 7.255, 8.179], [8.489, 0.787, 3.653], [10.312, 7.492, 5.909], [2.214, 9.183, 1.974], [6.139, 4.322, 1.704], [3.037, 0.51, 2.909], [8.737, 5.279, 6.517], [4.368, 8.379, 7.278], [1.273, 6.403, 10.694], [3.187, 3.488, 10.398], [8.747, 3.313, 2.709], [9.167, 2.817, 7.91], [9.501, 2.83, 5.415], [4.916, 5.966, 7.289], [0.52, 3.495, 10.668], [1.235, 0.555, 10.959], [4.29, 1.399, 5.215], [5.999, 1.848, 3.15], [7.508, 1.041, 8.816], [6.808, 9.627, 3.066], [2.145, 6.125, 7.077], [3.166, 5.18, 4.658], [6.183, 4.278, 4.804], [10.612, 5.06, 8.46], [10.756, 1.798, 2.234], [9.515, 10.496, 1.411], [5.859, 2.711, 10.235], [7.043, 6.976, 2.203], [1.747, 2.524, 4.764], [4.795, 8.459, 1.411], [8.385, 3.856, 10.461], [3.152, 6.023, 1.811], [8.399, 9.564, 7.196], [2.784, 9.579, 10.207], [0.852, 4.6, 2.583], [0.825, 2.959, 7.388], [0.216, 7.369, 2.362], [9.177, 5.774, 3.63], [4.968, 6.929, 3.963], [6.983, 1.193, 5.864], [3.564, 3.155, 7.642], [7.329, 7.24, 5.317], [3.724, 3.195, 2.35], [2.387, 10.327, 6.039], [5.035, 0.529, 0.608], [5.412, 8.843, 9.663], [2.122, 7.904, 4.716], [10.498, 0.126, 6.385], [0.228, 4.7, 5.569], [9.936, 7.634, 8.868], [5.613, 5.903, 9.848], [3.356, 7.076, 9.437], [6.43, 3.604, 7.811], [1.772, 0.562, 8.45], [0.158, 8.892, 10.965], [4.832, 0.372, 8.287], [7.7, 1.538, 0.893], [4.622, 9.416, 4.201], [10.183, 10.796, 9.146]], "Sn": [[5.771, 2.365, 1.236], [2.674, 9.779, 3.982]], "W": [[8.994, 7.216, 4.661], [5.836, 8.146, 2.815], [8.388, 8.466, 8.589], [0.708, 10.215, 9.787], [9.076, 1.141, 2.038], [10.044, 4.108, 6.893], [5.046, 7.313, 8.829]]}}, "structure_relaxed_by_dft": {"cubic_cell_side_angstrom": 10.936, "positions_angstrom": {"Ga": [[10.762, 7.102, 0.599], [10.011, 4.495, 10.149], [7.481, 2.833, 9.225], [3.35, 2.085, 3.774]], "In": [[1.302, 1.145, 6.269], [6.153, 10.863, 9.893], [6.663, 5.371, 6.459], [3.065, 10.837, 0.909], [3.691, 6.985, 5.808], [4.76, 4.914, 3.181], [2.086, 4.303, 0.947], [5.864, 0.13, 4.305], [10.846, 9.394, 2.432], [1.742, 2.474, 9.244], [10.722, 3.29, 3.702], [1.66, 6.252, 3.428], [3.303, 9.965, 8.0], [2.934, 7.688, 0.503], [2.283, 4.157, 6.25], [8.065, 5.045, 1.653], [0.42, 9.194, 6.045], [7.522, 2.763, 4.367], [8.704, 0.749, 7.113], [1.071, 6.801, 8.586], [4.7, 4.151, 9.105], [5.264, 1.91, 6.995]], "O": [[1.173, 8.955, 8.187], [7.865, 9.365, 9.985], [9.163, 8.615, 3.724], [9.436, 5.928, 0.34], [0.699, 10.165, 4.12], [7.07, 7.211, 8.171], [8.454, 0.77, 3.615], [10.292, 7.43, 5.936], [2.191, 9.154, 1.969], [6.122, 4.317, 1.702], [3.081, 0.492, 2.91], [8.724, 5.281, 6.455], [4.39, 8.336, 7.259], [1.262, 6.364, 10.664], [3.167, 3.502, 10.349], [8.718, 3.274, 2.666], [9.112, 2.826, 7.86], [9.478, 2.806, 5.38], [4.886, 5.906, 7.312], [0.506, 3.478, 10.618], [1.245, 0.609, 10.891], [4.274, 1.382, 5.23], [5.944, 1.857, 3.155], [7.478, 1.039, 8.774], [6.803, 9.605, 3.07], [2.145, 6.092, 7.042], [3.158, 5.152, 4.631], [6.156, 4.281, 4.773], [10.582, 5.057, 8.415], [10.735, 1.754, 2.21], [9.457, 10.445, 1.369], [5.813, 2.726, 10.188], [7.023, 6.954, 2.184], [1.757, 2.514, 4.718], [4.766, 8.452, 1.422], [8.362, 3.836, 10.441], [3.136, 6.006, 1.818], [8.411, 9.502, 7.175], [2.763, 9.554, 10.167], [0.827, 4.589, 2.548], [0.812, 2.94, 7.351], [0.197, 7.355, 2.358], [9.116, 5.742, 3.627], [4.954, 6.908, 3.961], [6.977, 1.187, 5.847], [3.544, 3.115, 7.612], [7.278, 7.228, 5.329], [3.717, 3.171, 2.29], [2.405, 10.267, 6.018], [4.995, 0.54, 0.604], [5.401, 8.814, 9.661], [2.101, 7.869, 4.707], [10.478, 0.126, 6.358], [0.238, 4.678, 5.508], [9.905, 7.58, 8.895], [5.583, 5.887, 9.879], [3.321, 7.054, 9.397], [6.41, 3.6, 7.777], [1.784, 0.554, 8.397], [0.162, 8.892, 10.921], [4.842, 0.344, 8.281], [7.617, 1.508, 0.871], [4.625, 9.36, 4.206], [10.145, 10.815, 9.1]], "Sn": [[5.699, 2.378, 1.231], [2.677, 9.73, 3.966]], "W": [[8.956, 7.168, 4.692], [5.821, 8.126, 2.818], [8.365, 8.42, 8.585], [0.71, 10.203, 9.728], [9.027, 1.142, 1.994], [10.029, 4.088, 6.853], [5.038, 7.281, 8.825]]}}, "run_times": ["r²SCAN response to a field in our DFT code, 4 runs (99 to 102 atoms): 30 to 36 s each on one H100."]}